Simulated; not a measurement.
{"formula": "Li2O", "space_group": "P4_2/mnm", "property": "lattice thermal conductivity", "of": {"temperature_K": 300}, "method": {"name": "the phonons' Boltzmann equation with three-phonon, four-phonon and isotope scattering, and wave-like tunnelling between branches, on forces from r²SCAN", "program": "The DFT code, phono3py 4.13 and FourPhonon 1.3, with our own scripts for the force constants", "known_error": "In our test of r²SCAN near 300 K on 44 crystals that are bonded in three dimensions, it lay typically 13% above single crystals' measured values and 50% above polycrystals', and one in ten was off by a factor of 2."}, "notes": ["The conductivity is a mean over directions, for the perfect lattice as it is at 0 K, whether or not that survives to this temperature.", "The force constants were fitted to the forces in 108 randomly displaced supercells, with Born charges found by perturbation theory with r²SCAN.", "The strongest bonds set the cubic forces' share, which says little of a loosely held atom.", "The carriers' medians are weighted by the heat that each mode carries, and that of the free path needn't be the product of the other two. These medians follow whichever modes still carry the heat, so more scattering can raise them.", "Branches are counted from the lowest at each wavevector.", "The phonons' mesh has 2,057 wavevectors, and a listed mode's share of the heat is that of all its equivalent wavevectors together. The modes nearest Γ also stand for the longer waves that the mesh misses, so their shares, and those of the lowest frequencies, depend on the mesh.", "Tunnelling between branches is in the conductivity, and is left out of the shares of the heat and of the medians.", "Wavevectors q are in the reciprocal axes of the conventional cell.", "The remaining notes are on the crystal's structure and ground state.", "The gap in r²SCAN is typically 20 to 30% too narrow, by our tests."], "structure": {"cell": {"a": 4.278, "c": 3.06}, "sites": [["Li", "4f", 0.3122, 0.3122, 0], ["O", "2a", 0, 0, 0]], "relaxed_in": "r²SCAN", "starting_structure": "a calculated one from the Open Quantum Materials Database"}, "values": {"conductivity_W_per_m_K": 21, "conductivity_by_axis_W_per_m_K": {"a": 16, "b": 16, "c": 29}, "isotopically_pure_conductivity_W_per_m_K": 21, "conductivity_in_100_nm_grains_W_per_m_K": 17, "conductivity_by_axis_within_one_100_nm_grain_W_per_m_K": {"a": 13, "b": 13, "c": 23}, "frequency_below_which_heat_is_carried_in_100_nm_grains_cm-1": {"50%": 204, "90%": 379}, "percent_of_heat_by_the_lowest_three_branches_in_100_nm_grains": 56, "lattice_thermal_diffusivity_mm2_per_s": 6.6, "isochoric_heat_capacity_MJ_per_m3_K": 3.11, "heat_carriers": {"median_free_path_nm": 13, "median_speed_km_per_s": 5.4, "median_lifetime_ps": 2.3, "percent_of_heat_capacity_that_carries_half_the_heat": 5.1}, "frequency_below_which_heat_is_carried_cm-1": {"50%": 179, "90%": 365}, "percent_of_heat_by_frequency_cm-1": {"0 to 50": 8, "50 to 100": 17, "100 to 150": 17, "150 to 200": 15, "200 to 250": 12, "250 to 300": 11, "300 to 350": 9, "350 to 400": 6, "400 to 450": 2, "over 450": 4}, "percent_of_heat_by_branch": {"1": 25, "2": 22, "3": 15, "4": 9, "5": 6, "6": 6, "7 to 18": 17}, "modes_that_carry_the_most_heat": [{"branch": 3, "at": "q = (1/11, 0, 1/17)", "equivalent_wavevectors": 8, "frequency_cm-1": 87, "speed_km_per_s": 9.6, "lifetime_ps": 12, "percent_of_heat": 2.4}, {"branch": 1, "at": "q = (1/11, 0, 0)", "equivalent_wavevectors": 4, "frequency_cm-1": 41, "speed_km_per_s": 5.8, "lifetime_ps": 42, "percent_of_heat": 1.9}, {"branch": 3, "at": "q = (0, 0, 1/17)", "equivalent_wavevectors": 2, "frequency_cm-1": 67, "speed_km_per_s": 10, "lifetime_ps": 25, "percent_of_heat": 1.6}, {"branch": 2, "at": "q = (1/11, 0, 1/17)", "equivalent_wavevectors": 8, "frequency_cm-1": 59, "speed_km_per_s": 6.2, "lifetime_ps": 15, "percent_of_heat": 1.3}, {"branch": 1, "at": "q = (0, 0, 1/17)", "equivalent_wavevectors": 2, "frequency_cm-1": 37, "speed_km_per_s": 5.8, "lifetime_ps": 54, "percent_of_heat": 1.1}, {"branch": 2, "at": "q = (0, 0, 1/17)", "equivalent_wavevectors": 2, "frequency_cm-1": 37, "speed_km_per_s": 5.8, "lifetime_ps": 54, "percent_of_heat": 1.1}, {"branch": 3, "at": "q = (1/11, 1/11, 1/17)", "equivalent_wavevectors": 8, "frequency_cm-1": 111, "speed_km_per_s": 9.1, "lifetime_ps": 6.4, "percent_of_heat": 1.1}, {"branch": 2, "at": "q = (1/11, 0, 0)", "equivalent_wavevectors": 4, "frequency_cm-1": 46, "speed_km_per_s": 6.5, "lifetime_ps": 17, "percent_of_heat": 1.0}], "heat_capacity_weighted_anharmonic_linewidth_percent_of_frequency": 1.7, "cubic_forces_at_classical_thermal_displacements_percent_of_harmonic": 20, "four_phonon_percent_of_heat_carrying_phonons_scattering": 6, "tunnelling_percent_of_conductivity": 3}, "ground_state": {"method": "r²SCAN", "program": "dft", "energy_above_hull_meV_per_atom": 73, "magnetic_order": "none"}, "notes_on_the_results": {"notes": ["The conductivity would be 7% higher without four-phonon scattering, and 3% lower in the relaxation-time approximation.", "Our own correction for the longest sound waves, which phono3py's mesh samples poorly, gives 6% of the conductivity.", "The grains' walls are taken to scatter every phonon. The conductivity in grains includes 0.55 W/(m K) of tunnelling, which was calculated again with the walls' scattering added to the modes' widths. The values by axis within one grain include tunnelling.", "By the fitted force constants, the lowest optical mode at Γ is 154 cm⁻¹, moving the atoms mostly perpendicular to c, with 100% of its kinetic energy on Li; and the lowest mode of the waves that double the cell, at M, is 97 cm⁻¹, moving the atoms mostly perpendicular to c, with 75% of its kinetic energy on O and 25% on Li. A mode can be low because its atoms are heavy, so these shares needn't show which atom is held most loosely.", "A separate calculation of its harmonic spectrum, by frozen waves, found no imaginary mode at its own wavevectors.", "The remaining notes are on the crystal's structure and ground state.", "The crystal lies 73 meV per atom above another structure of this formula, a measured one (COD 4121514) in space group Fm-3m."]}, "run_times": {"this_property": ["Drawing of randomly displaced supercells: 1 s on 4 vCPUs (AMD EPYC).", "r²SCAN single point, 112 runs: from 4 s (18 atoms, 12 k-points) to 9 s (30 atoms, 3×3×3 k-mesh) on 4 vCPUs (AMD EPYC), summing to 11 min.", "r²SCAN DFPT permittivity and Born charges with their ground state (6 atoms, 160 k-points, further k-points of its own for the field's response): 8 s on 4 vCPUs (AMD EPYC).", "phono3py and FourPhonon, phonon Boltzmann transport with three-phonon scattering and randomly sampled four-phonon processes, after a fit of force constants to given forces (6 atoms, 2,057 three-phonon q-points): 6.1 min on 16 vCPUs (AMD EPYC).", "Together these used 2.4 vCPU-hours."]}}